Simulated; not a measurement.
{"formula": "Zr2TiAl", "space_group": "Fm-3m", "property": "magnetic ground state among collinear orders", "method": {"name": "r²SCAN", "program": "dft", "known_error": "On metals with no moment on V to Ni or in an f shell in our tests, it told rightly whether a magnet has a net moment or is an antiferromagnet in 4 of 7, gave moments to 7 of 18 that have no magnetic order, and made weak magnets' moments several times too large."}, "notes": ["The moments are spins alone, and a site's is that within a sphere whose radius is about 0.4 of its atom's shortest bond.", "A real form can lie above another if it is made at high pressure or temperature. DFT can also misrank two forms, as r²SCAN puts rutile above anatase, and hcp Co above bcc.", "r²SCAN can give a metal moments that are too large, or that the real one lacks, and can choose the wrong order."], "caution": "Some of these results are doubtful; see the notes after them.", "structure": {"cell": {"a": 6.855}, "sites": [["Zr", "8c", 0.25, 0.25, 0.25], ["Ti", "4a", 0, 0, 0], ["Al", "4b", 0.5, 0.5, 0.5]], "relaxed_in": "r²SCAN", "starting_structure": "a calculated one from the Materials Project"}, "values": {"magnetic_order": "ferromagnetic", "kind_of_order_is_decided_in_this_method": true, "net_moment_μB_per_formula_unit": 2.5, "magnetisation_T": 0.36, "site_moments_μB": {"Zr": 0.17, "Ti": 1.61, "Al": -0.07}, "spin_polarisation_at_fermi_level_percent": -39, "list_of_orders": [{"order": "parallel spins", "energy_meV_per_magnetic_atom": 0}, {"order": "spins opposed in half of the Ti–Ti pairs at 4.85 Å and all at 6.86 Å", "energy_meV_per_magnetic_atom": 9.1}, {"order": "spins opposed in 1/3 of the Ti–Ti pairs at 4.85 Å and 1/3 at 6.86 Å", "energy_meV_per_magnetic_atom": 19.1}, {"order": "spins opposed in 2/3 of the Ti–Ti pairs at 4.85 Å and 1/3 at 6.86 Å", "energy_meV_per_magnetic_atom": 63}]}, "ground_state": {"method": "r²SCAN", "program": "dft", "energy_above_hull_meV_per_atom": 69}, "notes_on_the_results": {"notes": ["By their coarse meshes of k-points, the list's energies can be several meV off.", "The polarisation is averaged over about 0.1 eV, and is negative since it favours the minority spin.", "Another structure of this formula, one from Alexandria in space group P4/mmm, lies 39 meV per atom below the crystal.", "This is the lowest state found from six collinear starts. The list's distances and energies, per Ti, are from rougher runs with fewer k-points, on the structure relaxed from parallel spins. With the two compared states relaxed and with the full k-points, the best other state lies 10.7 meV per Ti higher. The list leaves out further states, from +101 up."]}}